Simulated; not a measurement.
{"formula": "WO3", "space_group": "Pm-3m", "property": "surface energy and band edges", "of": {"face": "(2 1 0)", "termination": "half a plane of WO2, with O at 0.85 Å beneath it as cut"}, "method": {"name": "r²SCAN on a slab", "program": "dft"}, "notes": ["The cut leaves half of one plane on each side, and a face that ends in a whole plane can have very different values.", "The cut breaks 12.4 W–O (1.90 Å) bonds per nm², for the two new faces together.", "The slab is bare and stoichiometric. A learned potential (PET-OMat) chose its cut and starting positions, from which r²SCAN relaxed it.", "The values leave out spin–orbit coupling.", "The remaining notes are on the crystal's structure and ground state.", "With spin–orbit coupling a gap in r²SCAN is usually too narrow, so it needn't be nearer the real one than the gap without."], "caution": "Some of these results are doubtful; see the notes after them.", "structure": {"cell": {"a": 3.796}, "sites": [["W", "1a", 0, 0, 0], ["O", "3d", 0.5, 0, 0]], "relaxed_in": "r²SCAN", "starting_structure": "a calculated one from the Materials Project", "slab": {"atoms": 56, "thickness_A": 11.9, "surface_cell": {"a": 7.59, "b": 8.49, "gamma": 90.0}}}, "values": {"surface_energy_J_per_m2": null, "ionisation_energy_eV": null, "electron_affinity_eV": null}, "ground_state": {"method": "r²SCAN", "program": "dft", "energy_above_hull_meV_per_atom": 45, "magnetic_order": "none"}, "notes_on_the_results": {"notes": ["More than 3.5 Å below the face, neighbouring atoms move 0.5 Å against each other as the slab relaxes, so it may no longer be a piece of this crystal. So its figures are unreliable, and none is given as a value.", "The remaining notes are on the crystal's structure and ground state.", "The crystal lies 45 meV per atom above another structure of this formula, a measured one (COD 2106293) in space group P-1.", "At its size, the gap in r²SCAN is typically 20 to 40% too narrow, by our tests, and can be under half the real one."], "on_the_method": {"known_error": "None applies, since it gives no value."}}, "run_times": {"this_property": ["The learned potential PET-OMat, first guess at the structure, which DFT may not use (4 atoms): 8 s on 4 vCPUs (Intel Xeon).", "The learned potential PET-OMat, screening and relaxations of candidate slabs, 3 runs (at most 128 atoms): from 62 s (1 face) to 4.7 min (7 faces) on 16 vCPUs, summing to 7.9 min.", "r²SCAN relaxation in a fixed cell, 4 runs (cell with vacuum): from 11 s (32 atoms, 25 k-points, 7 steps) to 41 s (24 atoms, 30 k-points, 13 steps) on 16 vCPUs (AMD EPYC), summing to 1.8 min.", "r²SCAN single point, 6 runs: from 4 s (8 atoms, 320 k-points) to 34 s (24 atoms, 48 k-points, cell with vacuum) on 4 vCPUs (AMD EPYC), summing to 81 s.", "r²SCAN single point, 2 runs (cell with vacuum): 11 s (48 atoms, 36 k-points) and 31 s (56 atoms, 16 k-points) on 16 vCPUs (AMD EPYC).", "r²SCAN single point with band energies (48 atoms, 36 k-points, bands at 17 k-points, cell with vacuum): 27 s on 16 vCPUs (AMD EPYC).", "r²SCAN single point with band energies, 2 runs (4 atoms, bands at 1 k-point): 3 s (256 k-points) and 4 s (500 k-points) on 4 vCPUs (AMD EPYC).", "HSE06 single point (4 atoms, 256 k-points): 6 s on 16 vCPUs (AMD EPYC).", "HSE06 single point (32 atoms, 9 k-points, cell with vacuum): 96 s on 16 vCPUs (AMD EPYC).", "Together these used 3.5 vCPU-hours.", "These runs were for 3 cuts of its faces together."]}}